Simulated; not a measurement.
{"formula": "HfNiSi", "space_group": "Pnma", "property": "thermal expansion", "method": {"name": "the quasi-harmonic approximation to first order (Grüneisen's relation), by finite displacements in r²SCAN", "program": "The DFT code for the forces and stresses, with our own scripts for the phonons and their sums", "known_error": "In our test of r²SCAN on 24 metals, mostly elements, the mean coefficient near 300 K was typically 10% from the measured one, and nine in ten were within 27%, while along an axis r²SCAN and PBEsol differed by up to 7 × 10⁻⁶/K in seven metals, and by 17 in a layered one."}, "notes": ["The phonons are frozen waves at 2 special wavevectors, in supercells of up to 24 atoms, with the crystal pulled and pushed by up to 0.8%.", "The modes and the stiffness are kept as at 0 K, so above 300 K a real crystal's coefficient usually rises further than these do.", "The full quasi-harmonic approximation, which lets the crystal soften as it swells and here, as a simplification, takes each frequency as a straight line in the strain, is no surer than the first order.", "In our test, a finer set of wavevectors typically moved the Grüneisen parameter of a group of modes by under 0.1, but by up to 0.4, and its mean frequency by up to 6%.", "The listed modes are at the volume of 0 K, and their Grüneisen parameters are for pressure from all sides. A single mode's is less sure than a group's, above all at a low frequency.", "In a metal the axes are much less sure than their mean.", "Left out are defects, melting and other changes of phase, and any anharmonicity beyond the modes' shift with strain.", "A mean coefficient is over the directions, and at one temperature unless a range is named. The bulk moduli are Reuss's bound. Those at 0 and 300 K are the static lattice's at those temperatures' volumes, so they have only the softening that comes from swelling. The modes are grouped by frequency, and their Grüneisen parameters are weighted by heat capacity. Those, the thermal pressures and any compliances are at the volume of 0 K with zero-point motion, and the mean coefficient is the thermal pressure over three times the modulus there.", "Wavevectors q are in the reciprocal axes of the conventional cell.", "The values leave out spin–orbit coupling."], "caution": "The crystal's structure or ground state is in some doubt; see the notes after the results.", "structure": {"cell": {"a": 6.393, "b": 3.771, "c": 7.18}, "sites": [["Hf", "4c", 0.0166, 0.25, 0.1856], ["Ni", "4c", 0.1399, 0.25, 0.5616], ["Si", "4c", 0.2725, 0.25, 0.8859]], "relaxed_in": "r²SCAN", "starting_structure": "a calculated one from the Materials Project"}, "values": {"mean_linear_expansion_at_300_K_1e-6_per_K": 8.2, "expansion_by_axis_at_300_K_1e-6_per_K": {"a": 7.1, "b": 11.7, "c": 5.9}, "thermal_pressure_by_axis_at_300_K_MPa_per_K": {"a": 4.1, "b": 5.0, "c": 4.2}, "compliances_at_0_K_per_TPa": {"S11": 3.82, "S22": 4.66, "S33": 4.09, "S12": -1.14, "S13": -0.73, "S23": -1.64}, "mean_linear_expansion_by_temperature_1e-6_per_K": {"100 K": 4.6, "200 K": 7.3, "300 K": 8.2, "400 K": 8.6, "500 K": 8.8, "700 K": 9.0, "1000 K": 9.2, "1300 K": 9.2}, "mean_linear_expansion_from_300_to_1000_K_1e-6_per_K": 8.9, "fully_quasi_harmonic_expansion_at_300_K_1e-6_per_K": 8.5, "mean_gruneisen_parameter_at_300_K": 1.72, "mean_frequency_by_third_of_the_modes_cm-1": {"lowest": 116, "middle": 185, "highest": 369}, "gruneisen_parameter_by_third_of_the_modes": {"lowest": 1.6, "middle": 1.9, "highest": 1.6}, "part_of_mean_expansion_by_third_of_the_modes_1e-6_per_K": {"lowest": 2.8, "middle": 3.2, "highest": 2.2}, "thermal_pressure_at_300_K_MPa_per_K": 4.4, "zero_point_swelling_percent_of_volume": 0.43, "volume_at_300_K_Å3_per_atom": 14.55, "density_at_300_K_g_per_cm3": 10.09, "static_bulk_modulus_GPa": 183, "bulk_modulus_at_0_K_GPa": 180, "bulk_modulus_at_300_K_GPa": 177, "heat_capacity_at_constant_pressure_at_300_K_J_per_K_mol_atoms": 22.8, "specific_heat_at_300_K_J_per_g_K": 0.258, "electrons_part_of_heat_capacity_J_per_K_mol_atoms": 0.2, "calculated_wavevectors": [{"at": "q = (1/2, 0, 1/2)", "percent_of_zone": 50.0, "modes_as_cm-1_and_gruneisen_parameter": [[93, 1.5], [93, 1.5], [103, 1.3], [103, 1.3], [103, 1.8], [103, 1.8], [109, 1.6], [109, 1.6], [130, 1.9], [130, 1.9], [145, 1.7], [145, 1.7], [169, 1.9], [169, 1.9], [172, 2.05], [172, 2.05], [177, 1.98], [177, 1.98], [182, 1.93], [182, 1.93], [196, 2.08], [196, 2.08], [205, 2.02], [205, 2.02], [324, 1.87], [324, 1.87], [325, 1.79], [325, 1.79], [374, 1.48], [374, 1.48], [379, 1.48], [379, 1.48], [393, 1.59], [393, 1.59], [398, 1.59], [398, 1.59]]}, {"at": "q = (1/2, 1/2, 1/2)", "percent_of_zone": 50.0, "modes_as_cm-1_and_gruneisen_parameter": [[97, 1.4], [97, 1.4], [97, 1.4], [97, 1.4], [126, 1.7], [126, 1.7], [126, 1.7], [126, 1.7], [134, 1.7], [134, 1.7], [134, 1.7], [134, 1.7], [166, 1.8], [166, 1.8], [166, 1.8], [166, 1.8], [186, 2.03], [186, 2.03], [186, 2.03], [186, 2.03], [209, 1.8], [209, 1.8], [209, 1.8], [209, 1.8], [329, 1.87], [329, 1.87], [329, 1.87], [329, 1.87], [378, 1.49], [378, 1.49], [378, 1.49], [378, 1.49], [410, 1.46], [410, 1.46], [410, 1.46], [410, 1.46]]}]}, "ground_state": {"method": "r²SCAN", "program": "dft", "energy_above_hull_meV_per_atom": 0, "magnetic_order": "none"}, "notes_on_the_results": {"notes": ["The wavevectors were chosen by the learned potentials PET-OMAD and PET-MAD, which give 9.4 and 8.6 × 10⁻⁶/K for the mean coefficient at 300 K, on structures that the potentials relaxed and DFT didn't. In our tests such a set typically missed a denser one's mean coefficient by 1%, and one time in ten by 4%, and an axis by three times as much.", "No mode at these wavevectors has a negative Grüneisen parameter.", "In DFT the crystal has no imaginary mode at the wavevectors that were calculated for these numbers, near the volume that zero-point motion gives it. The electrons are smeared by 0.25 eV, which can hide an instability that comes from states near the Fermi level. The crystal is stable throughout the zone in the learned potentials PET-OMAD, PET-MAD and PET-OMat, on structures that the potentials relaxed and DFT didn't.", "A separate calculation of its harmonic spectrum, by frozen waves, found no imaginary mode at its own wavevectors.", "The remaining notes are on the crystal's structure and ground state.", "Learned potentials relaxed some other structures of this formula and put them higher, and DFT didn't calculate them, so one may still be lower."]}, "run_times": {"this_property": ["The learned potential PET-OMAD, relaxation, and quasi-harmonic phonons in supercells (12-atom unit cell): 1.9 min on 4 vCPUs (AMD EPYC).", "The learned potential PET-MAD, relaxation, and quasi-harmonic phonons in supercells (12-atom unit cell): 2.6 min on 4 vCPUs (AMD EPYC).", "The learned potential PET-OMat, relaxation, and quasi-harmonic phonons in supercells (12-atom unit cell): 1.9 min on 4 vCPUs (AMD EPYC).", "r²SCAN single point, 28 runs (12 atoms, 360 k-points): 26 to 35 s each on 4 vCPUs (AMD EPYC), summing to 15 min.", "r²SCAN single point, 66 runs (24 atoms): from 18 s to 80 s (both of those: 84 k-points) on 16 vCPUs, summing to 43 min.", "Together these used 13 vCPU-hours."]}}